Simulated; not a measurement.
{"material": "amorphous SiO₂/largely crystalline HfO₂ with an oxide layer of 50% Mo and 50% P", "family": "dipole layers between amorphous silica and largely crystalline hafnia", "design": {"dopant": "Mo", "codopant": "P", "share": 50}, "added_cations_1e14_per_cm2": {"Mo": 3.63, "P": 3.63}, "method": "Learned potentials made this structure. NEP89 quenched the two films, and PET-MAD relaxed them, and then, with every mass set to 25 u, melted the middle of the stack at 5000 K, held it at 3200 K for 4.5 ps, cooled it to 1400 K in 9 ps and then to 100 K, and relaxed it. r²SCAN at 500 eV (PAW, Γ point, dipole correction) then relaxed it for up to 12 steps, towards 0.12 eV/Å. Atoms tagged 0 stayed where the potentials put them, and those tagged 2 moved as one body. The undoped stacks' and crystalline oxides' values were calculated beforehand in the DFT code, with the same PAW files. A threshold shift is the vacuum step of a blank, which is the same stack with a layer of HfO₂, less this stack's. In trials with P alone, no chain of bonds joined the silica to the hafnia in 3 of 16 cells. The shift of such a cell is that of two separate faces with the oxide between them, and not of a bonded gate stack.", "check_against_measurements": "This method missed its check: for six elements, differences between mean shifts were 0.32 V off, where 0.25 was allowed and predicting no change gives 0.44. That supports a large change's direction, and not its size. The other quantities are unchecked. No measured shift was compared for Mo. No measured shift was compared for P.", "limits": "There is no silicon channel, gate metal or fixed charge, and the layer was put at the interface by hand. The potentials have no explicit long-range electrostatics. PET-MAD's energies favour large dipoles more than r²SCAN's do, so it probably exaggerates differences between layers. The slab's free faces can set its gap. The melt's height is fixed by an assumed volume for each oxide, which the added thickness mostly repeats.", "note": "This is one small glass. Its step scatters from glass to glass by 0.6 to 1.2 V, depending on the layer, so only the mean of many is a prediction. A state's shares are as the DFT code divides it among the atoms, and another division would give other shares.", "zero_of_the_shifts": "The blank only adds HfO₂ to HfO₂, which should shift nothing, yet its vacuum step lies 0.26 ± 0.05 V from that of the stack with no layer, for an unknown cause. So the zero of these shifts is unsure by about that much, and those from the blank were mostly more negative than the measured ones.", "threshold_shift_of_all_cells_V": {"mean": -0.335, "standard_error": 0.084, "cells": 124, "mean_from_the_stack_with_no_layer": -0.061}, "r2SCAN": {"vacuum_step_hafnia_less_silica_eV": -0.921, "slab_gap_eV": 2.176, "highest_filled_state_shares": {"Si": 0.0, "O": 0.96, "Hf": 0.04, "P": 0.0, "Mo": 0.0}, "lowest_empty_state_shares": {"Si": 0.03, "O": 0.36, "Hf": 0.0, "P": 0.0, "Mo": 0.61}, "threshold_shift_V": -0.587, "largest_force_left_eV_per_angstrom": 0.097, "dopants": {"Mo": {"effective_coordination_number": 4.21, "oxygen_bond_angstrom": 1.816, "share_of_its_oxygens_on_Si": 0.25, "share_of_its_oxygens_on_Hf": 0.4}, "P": {"effective_coordination_number": 3.96, "oxygen_bond_angstrom": 1.541, "share_of_its_oxygens_on_Si": 0.12, "share_of_its_oxygens_on_Hf": 0.75}}, "Si_O_Si_bridges": 44, "oxygens_on_one_Si": 8, "O_O_bonds": 0}, "structure_from_the_learned_potentials": {"cell_angstrom": [10.5, 10.5, 31.0], "elements": "Si O O O O O O Si O Si O O Si O Si Si O O O O O O O Si O Si Si Si O Si O O Si O Si O O O Si Si O O O O O O Si Si O O O O O O Si Si O O O O O Si Si O O O O Si O Si O Si O Hf Hf O Hf Hf Hf O O Hf Hf O O Hf Hf O Hf O O O O O O O Hf O Hf Hf O O O Hf O O O O O O Hf O O Hf O O O Hf O O O Hf O O O Hf O Hf O O O O O O O Hf Hf O Hf Hf O O O O P O O O O Mo O O O O P O O Mo O Mo O O O P O O O O O P Mo O O O", "tags": "000101010101000101100110101010011100000101101001111000110010110010111110122221212221221211212122211112212211221111111222222112211121212112212111111111111111111111111111111111", "positions_angstrom": [[4.192, 7.309, 6.482], [10.113, 2.678, 7.158], [5.676, 0.878, 5.36], [4.276, 4.606, 12.392], [7.445, 2.252, 6.866], [3.577, 9.743, 11.898], [2.158, 2.069, 6.637], [4.792, 8.645, 11.954], [2.629, 6.923, 6.255], [1.245, 1.838, 12.537], [1.363, 6.406, 8.583], [2.328, 5.671, 10.998], [7.486, 5.762, 8.817], [6.693, 7.176, 8.703], [5.198, 10.013, 6.179], [8.198, 0.322, 10.04], [8.448, 8.192, 6.616], [7.815, 5.35, 10.34], [8.279, 7.499, 11.771], [10.499, 6.681, 6.215], [5.989, 3.708, 5.492], [3.579, 2.911, 10.584], [0.109, 8.433, 12.404], [3.377, 1.341, 7.432], [7.935, 1.092, 18.829], [1.363, 6.176, 6.955], [6.074, 10.13, 14.371], [5.959, 2.256, 6.242], [2.326, 8.253, 13.703], [1.162, 3.162, 7.318], [6.44, 9.789, 7.2], [9.22, 5.05, 12.525], [1.336, 6.676, 10.176], [8.974, 10.153, 11.354], [8.837, 1.728, 7.463], [5.156, 6.067, 6.123], [8.263, 9.516, 9.019], [6.666, 4.734, 7.862], [5.213, 7.354, 9.32], [9.1, 3.559, 13.13], [4.788, 8.552, 5.576], [7.848, 2.85, 12.402], [4.753, 5.986, 10.068], [4.737, 2.256, 7.342], [6.894, 0.912, 10.854], [1.644, 3.34, 8.874], [6.424, 5.077, 6.268], [6.747, 1.673, 12.305], [6.962, 0.761, 13.627], [2.627, 2.56, 12.998], [10.427, 2.653, 12.937], [8.926, 6.031, 8.133], [8.643, 1.626, 9.07], [3.774, 10.405, 6.848], [3.93, 3.049, 12.155], [8.92, 6.059, 11.312], [4.245, 7.67, 8.08], [7.83, 5.786, 5.768], [5.358, 8.542, 10.434], [1.404, 4.589, 6.632], [8.71, 9.044, 13.862], [9.072, 8.818, 12.279], [8.938, 6.659, 6.623], [8.978, 0.225, 6.851], [5.481, 9.921, 18.167], [2.813, 1.052, 8.93], [10.315, 6.368, 10.592], [2.308, 2.26, 9.858], [1.229, 1.716, 10.916], [3.881, 5.844, 11.443], [4.224, 7.166, 12.307], [8.029, 9.513, 7.408], [0.914, 3.075, 15.546], [9.46, 1.563, 25.213], [4.213, 9.396, 24.112], [0.714, 7.957, 25.637], [5.962, 1.561, 25.214], [4.381, 6.524, 17.438], [9.46, 6.812, 25.212], [2.111, 1.513, 20.658], [2.462, 8.28, 23.82], [7.71, 9.399, 24.115], [2.462, 6.809, 25.209], [10.366, 7.494, 18.274], [0.708, 5.517, 25.579], [0.712, 4.146, 24.111], [1.069, 1.586, 18.906], [7.706, 5.519, 25.586], [9.344, 5.356, 21.432], [7.572, 1.94, 21.167], [7.713, 2.711, 25.639], [9.908, 1.882, 20.17], [5.962, 3.032, 23.824], [1.258, 0.282, 13.041], [7.713, 7.96, 25.64], [4.211, 7.958, 25.638], [7.71, 4.149, 24.113], [0.976, 8.879, 21.09], [8.367, 6.42, 17.648], [5.585, 6.417, 21.713], [6.275, 8.109, 21.069], [2.462, 3.029, 23.818], [4.21, 2.708, 25.638], [3.971, 9.956, 16.904], [7.707, 0.27, 25.588], [9.45, 0.31, 23.628], [3.658, 9.908, 20.977], [4.339, 4.248, 22.027], [0.714, 2.708, 25.637], [2.457, 0.305, 23.627], [2.548, 5.09, 21.436], [7.648, 4.428, 21.998], [0.383, 3.497, 18.198], [0.633, 5.53, 18.504], [9.196, 7.261, 21.303], [3.623, 6.879, 21.625], [4.774, 0.065, 15.193], [0.712, 9.396, 24.111], [9.46, 8.284, 23.824], [5.957, 0.309, 23.628], [0.708, 0.267, 25.581], [4.212, 4.147, 24.111], [2.458, 5.555, 23.626], [4.632, 1.701, 20.695], [4.642, 4.406, 17.561], [5.962, 6.809, 25.213], [5.956, 5.558, 23.626], [6.011, 3.311, 21.008], [6.276, 3.011, 19.053], [6.343, 6.789, 17.664], [4.212, 0.266, 25.583], [1.585, 6.338, 20.127], [5.963, 8.282, 23.824], [3.152, 0.517, 18.805], [9.449, 5.559, 23.627], [6.198, 8.397, 19.115], [9.77, 8.69, 20.038], [9.461, 3.033, 23.824], [2.462, 1.56, 25.211], [2.632, 8.209, 20.308], [4.211, 5.516, 25.582], [0.206, 10.269, 18.652], [7.83, 4.342, 17.265], [0.674, 4.477, 21.905], [3.266, 4.004, 18.093], [9.274, 5.365, 19.386], [7.078, 9.49, 15.548], [8.66, 10.228, 20.75], [6.338, 2.038, 16.472], [1.847, 9.118, 12.378], [5.792, 9.066, 13.153], [1.036, 7.806, 15.917], [5.237, 2.192, 12.468], [10.088, 5.44, 16.711], [8.538, 1.185, 20.261], [2.224, 8.513, 18.301], [2.717, 2.681, 17.672], [7.338, 2.616, 17.681], [2.494, 5.325, 17.541], [0.874, 9.018, 17.075], [4.088, 8.076, 16.33], [9.146, 2.091, 16.888], [9.549, 9.57, 16.207], [8.489, 8.849, 15.386], [8.123, 8.135, 18.795], [8.931, 3.757, 14.73], [8.406, 7.395, 15.811], [1.869, 8.157, 10.652], [4.342, 7.408, 19.168], [3.468, 0.806, 20.318], [9.995, 3.571, 16.284], [5.962, 5.226, 20.283], [1.909, 10.364, 16.47], [3.064, 4.151, 19.633]]}, "structure_after_r2SCAN": {"cell_angstrom": [10.5, 10.5, 31.0], "elements": "Si O O O O O O Si O Si O O Si O Si Si O O O O O O O Si O Si Si Si O Si O O Si O Si O O O Si Si O O O O O O Si Si O O O O O O Si Si O O O O O Si Si O O O O Si O Si O Si O Hf Hf O Hf Hf Hf O O Hf Hf O O Hf Hf O Hf O O O O O O O Hf O Hf Hf O O O Hf O O O O O O Hf O O Hf O O O Hf O O O Hf O O O Hf O Hf O O O O O O O Hf Hf O Hf Hf O O O O P O O O O Mo O O O O P O O Mo O Mo O O O P O O O O O P Mo O O O", "tags": "000101010101000101100110101010011100000101101001111000110010110010111110122221212221221211212122211112212211221111111222222112211121212112212111111111111111111111111111111111", "positions_angstrom": [[4.192, 7.309, 6.482], [10.113, 2.678, 7.158], [5.676, 0.878, 5.36], [4.235, 4.639, 12.4], [7.445, 2.252, 6.866], [3.464, 9.775, 11.818], [2.158, 2.069, 6.637], [4.687, 8.693, 11.889], [2.629, 6.923, 6.255], [1.212, 1.86, 12.526], [1.363, 6.406, 8.583], [2.303, 5.682, 10.977], [7.486, 5.762, 8.817], [6.693, 7.176, 8.703], [5.198, 10.013, 6.179], [8.191, 0.319, 10.033], [8.448, 8.192, 6.616], [7.791, 5.323, 10.33], [8.248, 7.506, 11.7], [10.499, 6.681, 6.215], [5.989, 3.708, 5.492], [3.545, 2.952, 10.575], [0.041, 8.43, 12.505], [3.377, 1.341, 7.432], [7.652, 0.987, 18.692], [1.363, 6.176, 6.955], [5.9, 10.158, 14.322], [5.959, 2.256, 6.242], [2.311, 8.284, 13.701], [1.162, 3.162, 7.318], [6.44, 9.789, 7.2], [9.142, 5.055, 12.527], [1.294, 6.683, 10.174], [8.994, 10.163, 11.334], [8.837, 1.728, 7.463], [5.156, 6.067, 6.123], [8.263, 9.516, 9.019], [6.666, 4.734, 7.862], [5.213, 7.354, 9.32], [9.026, 3.54, 13.058], [4.788, 8.552, 5.576], [7.832, 2.793, 12.277], [4.755, 5.99, 10.075], [4.737, 2.256, 7.342], [6.858, 0.845, 10.837], [1.644, 3.34, 8.874], [6.424, 5.077, 6.268], [6.696, 1.651, 12.262], [6.836, 0.79, 13.628], [2.594, 2.589, 12.984], [10.394, 2.695, 12.876], [8.926, 6.031, 8.133], [8.643, 1.626, 9.07], [3.774, 10.405, 6.848], [3.896, 3.082, 12.142], [8.883, 6.051, 11.298], [4.245, 7.67, 8.08], [7.83, 5.786, 5.768], [5.306, 8.571, 10.396], [1.404, 4.589, 6.632], [8.506, 9.056, 13.783], [9.018, 8.818, 12.254], [8.938, 6.659, 6.623], [8.978, 0.225, 6.851], [5.197, 9.788, 18.052], [2.813, 1.052, 8.93], [10.285, 6.325, 10.587], [2.299, 2.257, 9.853], [1.229, 1.699, 10.909], [3.848, 5.865, 11.427], [4.15, 7.208, 12.263], [8.029, 9.513, 7.408], [0.673, 2.944, 15.473], [9.111, 1.524, 25.051], [3.863, 9.357, 23.95], [0.364, 7.918, 25.474], [5.612, 1.522, 25.052], [4.105, 6.389, 17.23], [9.111, 6.773, 25.05], [1.808, 1.398, 20.544], [2.113, 8.24, 23.658], [7.361, 9.36, 23.953], [2.112, 6.77, 25.047], [10.145, 7.439, 18.101], [0.359, 5.477, 25.417], [0.362, 4.106, 23.948], [0.796, 1.492, 18.772], [7.357, 5.48, 25.423], [9.022, 5.324, 21.286], [7.3, 1.886, 21.017], [7.363, 2.672, 25.477], [9.623, 1.801, 20.015], [5.612, 2.992, 23.662], [1.212, 0.317, 13.061], [7.363, 7.921, 25.478], [3.861, 7.918, 25.476], [7.36, 4.11, 23.951], [0.718, 8.796, 20.836], [8.087, 6.291, 17.472], [5.299, 6.259, 21.523], [6.006, 7.943, 20.874], [2.112, 2.99, 23.656], [3.86, 2.669, 25.476], [3.7, 9.839, 16.78], [7.357, 0.231, 25.426], [9.1, 0.271, 23.466], [3.382, 9.818, 20.874], [4.028, 4.197, 21.856], [0.364, 2.668, 25.475], [2.108, 0.266, 23.465], [2.234, 5.036, 21.284], [7.266, 4.448, 21.819], [0.09, 3.421, 18.096], [0.357, 5.461, 18.364], [8.954, 7.22, 21.127], [3.345, 6.801, 21.459], [4.553, 0.014, 15.1], [0.362, 9.356, 23.949], [9.111, 8.245, 23.662], [5.607, 0.27, 23.466], [0.359, 0.228, 25.418], [3.862, 4.108, 23.949], [2.109, 5.516, 23.464], [4.32, 1.621, 20.575], [4.327, 4.258, 17.408], [5.612, 6.77, 25.05], [5.606, 5.519, 23.464], [5.694, 3.21, 20.828], [5.967, 2.855, 18.883], [6.071, 6.637, 17.451], [3.862, 0.227, 25.421], [1.336, 6.279, 19.947], [5.613, 8.243, 23.662], [2.886, 0.42, 18.696], [9.1, 5.52, 23.465], [5.916, 8.23, 18.93], [9.497, 8.633, 19.835], [9.112, 2.994, 23.662], [2.112, 1.521, 25.049], [2.392, 8.123, 20.122], [3.862, 5.476, 25.42], [-0.044, 10.198, 18.482], [7.569, 4.204, 17.141], [0.34, 4.452, 21.734], [2.945, 3.894, 17.934], [8.987, 5.323, 19.228], [6.869, 9.455, 15.485], [8.389, 10.153, 20.613], [6.06, 1.926, 16.304], [1.764, 9.14, 12.396], [5.684, 9.122, 13.073], [0.772, 7.72, 15.718], [5.205, 2.221, 12.402], [9.818, 5.333, 16.575], [8.258, 1.105, 20.12], [2.022, 8.451, 18.106], [2.397, 2.56, 17.528], [7.056, 2.48, 17.527], [2.191, 5.213, 17.356], [0.629, 8.913, 16.9], [3.856, 7.977, 16.158], [8.873, 1.956, 16.748], [9.316, 9.495, 16.13], [8.261, 8.794, 15.29], [7.852, 7.993, 18.62], [8.718, 3.671, 14.633], [8.169, 7.327, 15.651], [1.749, 8.174, 10.665], [4.064, 7.25, 18.968], [3.169, 0.707, 20.21], [9.747, 3.443, 16.199], [5.605, 5.088, 20.044], [1.664, 10.265, 16.302], [2.718, 4.052, 19.47]]}, "run_times": ["melt and quench of 2 cells with the learned potential PET-MAD, 64 runs (174 atoms): 2,265 to 5,448 s each on 4 vCPUs (AMD EPYC, Intel Xeon).", "r²SCAN relaxation, 127 runs (174 atoms): 117 to 1,138 s each on 16 vCPUs (AMD EPYC, Intel Xeon).", "HSE06 single point, 4 runs (174 atoms): 547 to 857 s each on 16 vCPUs (AMD EPYC)."]}